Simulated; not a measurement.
{"formula": "RhIrZnSn", "space_group": "F-43m", "property": "Bader charges", "method": {"name": "r²SCAN, with Bader's analysis of the density", "program": "our DFT code", "known_error": "In our tests on over 100 crystals, our DFT code's and VASP's mean charges of an element differed by 0.01 e in the median, and by about 0.3 e at most, in perchlorates, where our DFT code's match a calculation with all the electrons."}, "notes": ["A Bader charge is not an oxidation state: in a salt it's usually smaller, and in an alloy it also counts how the atoms share the space.", "Our own script averages the atoms' charges, and gives any maximum of the density on a bond between two like atoms of a non-metal or metalloid to those atoms.", "Electrons between the atoms, as in an electride, count as an atom's unless the density has a maximum there.", "The values leave out spin–orbit coupling."], "structure": {"cell": {"a": 6.229}, "sites": [["Rh", "4a", 0, 0, 0], ["Ir", "4b", 0.5, 0.5, 0.5], ["Zn", "4c", 0.25, 0.25, 0.25], ["Sn", "4d", 0.75, 0.75, 0.75]], "relaxed_in": "r²SCAN", "starting_structure": "a calculated one from the Alexandria database"}, "values": {"mean_charges_e": {"Rh": -0.53, "Ir": -1.02, "Zn": 0.6, "Sn": 0.95}, "mean_basin_volumes_Å3": {"Rh": 16.5, "Ir": 19.4, "Zn": 10.5, "Sn": 14.0}}, "ground_state": {"method": "r²SCAN", "program": "our DFT code", "energy_above_hull_meV_per_atom": 46, "magnetic_order": "none"}, "run_times": {"this_property": ["Our DFT code, r²SCAN single point with Bader charges (4 atoms, 15×15×15 k-mesh): 17 s on 4 vCPUs (AMD EPYC)."]}}